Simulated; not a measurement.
{"formula": "La3Y2", "space_group": "P-3m1", "property": "relaxed structure and formation energy", "method": {"name": "r²SCAN", "program": "dft", "known_error": "On alloys and other crystals with few anions or none in our tests, it missed measured formation enthalpies by 0.05 eV per atom and volumes by 1.5% on average. Its competing phases and elements may have used any of our builds. Put on one zero, their energies agreed within 0.13 meV per atom in nine of ten, but about one magnetic run in fifty ended in another state."}, "notes": ["A learned potential took the relaxation's first steps, and DFT finished it. No distortion of lower symmetry was looked for, except any that an order of spins or orbitals brings, so the crystal may be unstable against one.", "The hull is built from a list of measured and predicted phases of these elements, in the same method. Most of those were relaxed by a learned potential and then loosely by DFT, which in a few left the potential's cell as it was.", "In our tests the cohesive energies of 22 transition metals missed by 0.4 eV per atom on average, and a compound carries its elements' errors in proportion.", "The states at the Fermi level are averaged over about 0.1 eV.", "A label such as La1 counts that element's sites, in the structure's order.", "The formation energy is relative to double hcp La and hcp Y (ferromagnetic in r²SCAN, unlike the real metal; the moments lower that metal by about 40 meV per Y atom).", "r²SCAN can give a metal moments that are too large, or that the real one lacks, and can choose the wrong order."], "caution": "Some of these results are doubtful; see the notes after them.", "structure": {"cell": {"a": 3.712, "c": 15.036}, "sites": [["La", "1a", 0, 0, 0], ["La", "2d", "1/3", "2/3", 0.3966], ["Y", "2d", "1/3", "2/3", 0.8015]], "relaxed_in": "r²SCAN", "before_relaxation": {"source": "a calculated one from the Alexandria database", "space_group": "P-3m1", "cell": {"a": 3.663, "c": 15.071}, "sites": [["La", "1a", 0, 0, 0], ["La", "2d", "1/3", "2/3", 0.3937], ["Y", "2d", "1/3", "2/3", 0.8031]]}}, "values": {"formation_energy_eV_per_atom": 0.021, "energy_above_hull_meV_per_atom": 21, "cohesive_energy_eV_per_atom": 3.99, "band_gap_eV": 0.0, "states_at_fermi_level_per_eV_per_atom": 1.09, "unenhanced_sommerfeld_coefficient_mJ_per_K2_per_mol_of_atoms": 2.57, "density_g_per_cm3": 5.5, "volume_Å3_per_atom": 35.89, "magnetic_order": "antiferromagnetic", "kind_of_order_is_decided_in_this_method": true, "net_moment_μB_per_formula_unit": 0.0, "dimensions_of_bonding": 3, "is_polar": false, "nearest_neighbours_Å": {"La–Y": 3.67}, "neighbours": {"La1": "6 Y at 3.68 Å and 6 La at 3.71 Å [cuboctahedron]", "La2": "3 Y at 3.67 Å and 9 La (6 at 3.71 and 3 at 3.78 Å) [anticuboctahedron]", "Y": "6 La (3 at 3.67 and 3 at 3.68 Å) and 6 Y at 3.71 Å [cuboctahedron]"}, "lowest_mixture_of_other_formulas": [{"formula": "La", "share_of_atoms": 0.6}, {"formula": "Y", "share_of_atoms": 0.4}], "energy_above_that_mixture_meV_per_atom": 21}, "notes_on_the_results": {"notes": ["Another structure of this formula, one from Alexandria in space group R-3m, lies 2 meV per atom above the crystal, which counts as a tie, and has nearly the same volume.", "Relaxing the crystal in its magnetic order failed or led to another order, so its structure is not its own minimum."]}, "run_times": {"relaxation_and_ground_state": ["The learned potential PET-MAD, first guess at the structure, which DFT may not use (5 atoms): 13 s on 4 vCPUs (AMD EPYC).", "r²SCAN single point, 8 runs: from 11 s (5 atoms, 225 k-points, light settings) to 69 s (10 atoms, 144 k-points, spin-polarised, light settings) on 4 vCPUs (Intel Xeon), summing to 5.7 min.", "r²SCAN single point, 4 runs (10 atoms, spin-polarised, light settings): from 16 s (144 k-points) to 60 s (150 k-points) on 16 vCPUs (Intel Xeon), summing to 2.4 min.", "r²SCAN relaxation, 5 runs: from 10 s (5 atoms, 676 k-points, 4 steps) to 56 s (5 atoms, 676 k-points, spin-polarised, 5 steps) on 16 vCPUs (Intel Xeon), summing to 3.0 min.", "r²SCAN relaxation (5 atoms, 300 k-points, 6 steps): 46 s on 4 vCPUs (Intel Xeon).", "r²SCAN relaxation, 3 runs: from 76 s (5 atoms, 300 k-points, 6 steps) to 13 min (10 atoms, 144 k-points, spin-polarised, 5 steps) on 16 vCPUs (Intel Xeon), summing to 16 min.", "r²SCAN single point (10 atoms, 338 k-points, spin-polarised): 4.9 min on 16 vCPUs (Intel Xeon).", "r²SCAN single point with band energies (10 atoms, 338 k-points, bands at 109 k-points, spin-polarised): 83 s on 16 vCPUs (Intel Xeon).", "Together these used 7.7 vCPU-hours."]}}